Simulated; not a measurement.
{"formula": "Cs2CdSn3Se8", "space_group": "P2_12_12_1", "property": "point defect", "of": {"defect": "Pr on Cd's site"}, "method": {"name": "HSE06 supercell at one k-point, with the atoms held where r²SCAN+rVV10 left them after a search in PBEsol, and corrected for its size, with the 4f electrons of Pr held in the core, as many as Pr³⁺ has", "program": "VASP 6.6.1, with our DFT code for the band gap and the permittivities, and pydefect 0.10.1 for the correction", "known_error": "This sort of defect wasn't checked systematically, but donors' levels deeper than 0.1 eV were 0.3 eV from measured ones on average, and anion vacancies' 0.5 eV; any level at which the 4f shell of Pr gains or loses an electron is missing, and so is any charge that needs one."}, "notes": ["Charges from +1 to −1 were calculated, in a supercell of 112 atoms whose images lie 15.0 Å apart. There, at one mean-value k-point, away from Γ, VASP relaxed 13 defect structures with PBEsol, and then, with r²SCAN+rVV10, the best at each charge that the defect held. A relaxation stops, often at its first step in the second functional, once it is predicted to gain under 4 meV more in the first or 8 meV in the second, and that gain is counted. One that runs out of steps may have up to 50 meV left. The size correction (after Kumagai and Oba) uses a static permittivity taken as 7.8 to 11.7 by axis. In our DFT code's perturbation theory with r²SCAN a polar vibration is too near zero in frequency to fix the permittivity, and that vibration is taken as real and very soft.", "The 4f electrons of Pr are held in the core, so any band edge, level or trapping that they would bring is left out.", "This Pr has its usual valence at a charge of +1, so at −1 the last electrons may be trapped on the host's atoms beside it. Only the nearest neighbours are listed, so longer bonds may be left out.", "The remaining notes are on the crystal's structure and ground state.", "The gap in r²SCAN+rVV10 is typically 20 to 30% too narrow, by our tests."], "structure": {"cell": {"a": 7.962, "b": 12.67, "c": 18.559}, "sites": [["Cs", "4a", 0.2442, 0.1844, 0.1565], ["Cs", "4a", 0.249, 0.8787, 0.0499], ["Cd", "4a", 0.0169, 0.9978, 0.3461], ["Sn", "4a", 0.0077, 0.479, 0.6535], ["Sn", "4a", 0.2341, 0.4258, 0.9847], ["Sn", "4a", 0.2393, 0.4433, 0.3231], ["Se", "4a", 0.0088, 0.1163, 0.9499], ["Se", "4a", 0.0151, 0.107, 0.7376], ["Se", "4a", 0.0253, 0.8751, 0.2298], ["Se", "4a", 0.0337, 0.8682, 0.4587], ["Se", "4a", 0.2358, 0.6323, 0.1588], ["Se", "4a", 0.2352, 0.6239, 0.9542], ["Se", "4a", 0.2411, 0.8596, 0.8506], ["Se", "4a", 0.2411, 0.6418, 0.3546]], "relaxed_in": "r²SCAN+rVV10", "starting_structure": "a measured one from the Crystallography Open Database"}, "values": {"host_band_gap_eV": 2.02, "stable_charges": [1, -1], "further_charges_may_be_stable": true, "transition_levels": [{"charges": "+1/-1", "above_valence_band_eV": 1.87, "below_conduction_band_eV": 0.14}]}, "ground_state": {"method": "r²SCAN+rVV10", "program": "our DFT code", "energy_above_hull_meV_per_atom": 0, "magnetic_order": "none"}, "notes_on_the_results": {"notes": ["VASP then ran HSE06 on four of the defect's structures and on the perfect cell, with the atoms held. Those are the states that were stable in r²SCAN or might become so, and the hybrid hasn't tested any other charge. The valence-band top is the perfect cell's highest level, moved by r²SCAN's step from its k-point to the true top, and the gap of 2.0 eV is HSE06's by our DFT code. These values leave out spin–orbit coupling, which narrows the ground state's gap by 0.08 eV.", "As the Fermi level rises through the gap, the defect's charge goes from +1 to −1. (+1/−1) lies 1.87 eV above the valence-band top and 0.14 eV below the conduction-band bottom. It takes more than one electron at once, but there the charge 0 lies 0.09 eV higher, so near that a negative U isn't shown.", "Counting from the valence-band top, the study from r²SCAN+rVV10's energies, in the same gap, has (+1/−1) at 1.77 eV.", "At a charge of +1, it has 4 Se at 2.83 to 2.85 Å, where Cd had 4 Se at 2.65 Å, and lies 0.5 Å off the site. At a charge of −1, it has 5 Se at 2.88 to 2.93 Å, where Cd had 4 Se at 2.65 Å, and lies 0.6 Å off the site, and one Se atom has moved 1.1 Å towards the defect's site."]}, "run_times": {"this_property": ["Our DFT code, r²SCAN single point, 2 runs (56 atoms): 22 s (6 k-points) and 2.6 min (24 k-points) on 16 vCPUs.", "Our DFT code, r²SCAN single point with band energies, 3 runs (56 atoms, 6 k-points): from 2.4 min (bands at 27 k-points) to 6.4 min (bands at 14 k-points) on 16 vCPUs (Intel Xeon), summing to 13 min.", "Our DFT code, HSE06 single point with band energies (56 atoms, 4 k-points, bands at 1 k-point): 24 min on 32 vCPUs (Intel Xeon).", "Our DFT code, r²SCAN single point with band energies (56 atoms, 18 k-points, bands at 4 k-points): 55 s on 16 vCPUs (AMD EPYC).", "Our DFT code, r²SCAN DFPT Γ-point phonons, permittivity and Born charges with their ground state (56 atoms, 12 k-points, 24-point k-mesh for the density and further k-points of its own for the field's response): 31 min on 16 vCPUs (AMD EPYC).", "pydefect, finite-size charge corrections, 24 runs: 2 to 8 s each on 4 vCPUs, summing to 86 s.", "Its runs, timed or not, include those on the perfect crystal, and the semilocal search for the defect's structures."]}}